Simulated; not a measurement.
{"formula": "Co2Sn3", "space_group": "C2/c", "property": "electric field gradients and quadrupole couplings", "method": {"name": "r²SCAN", "program": "dft", "known_error": "In our tests on 74 crystals, none a known magnet or with a U, 83 quadrupole couplings lay typically 10% from the measured ones, but small ones can be far off, and in four salts with nearly degenerate d orbitals Fe's Mössbauer splittings were mostly 1.6 to 3 times too large."}, "notes": ["The gradients are for atoms at rest. Vzz is the tensor's principal value of largest size. A coupling is the size of eQVzz/h, for the isotope's tabulated quadrupole moment Q (Stone, IAEA, INDC(NDS)-0833, 2021). A site's number counts its element's sites in the structure's order.", "Spin–orbit coupling is left out, which can move the gradients at and beside Sn. In our tests it moved some heavy elements' by next to nothing, and Bi's in Bi₂Se₃ by over half.", "The gradients are those of the magnetic state, whose order, uneven filling of the orbitals or slight distortion can give a site a gradient or an asymmetry that the structure's symmetry forbids. Where it makes a site's atoms differ, the largest is given. An NQR line leaves out the hyperfine field of that order, which would split it.", "The remaining notes are on the crystal's structure and ground state.", "r²SCAN puts the magnetic metals Cr, Fe and Co too low in energy beside many of their compounds, so one that has been made can seem unstable, most of all where that element is among its competing phases. r²SCAN puts grey tin, the reference for Sn, about 0.1 eV per atom too far below white tin, the metal (against the real difference in Mehl et al., arXiv:2010.07168). So a metal's formation energy can be about 0.1 eV too high for each Sn atom, as our fit to measured intermetallics also finds, with a wide scatter. That changes its energy above the hull only where elemental Sn is a competing phase.", "r²SCAN can give a metal moments that are too large, or that the real one lacks, and can choose the wrong order."], "caution": "Some of these results are doubtful; see the notes after them.", "values": {"sites": {"Co": {"Vzz_1e21_V_per_m2": 2.94, "asymmetry": 0.67, "Vzz_axis": "along b", "isotope": "59Co", "quadrupole_coupling_size_MHz": 29.9, "highest_NQR_line_MHz": 6.09}, "Sn1": {"Vzz_1e21_V_per_m2": 27.2, "asymmetry": 0.89}, "Sn2": {"Vzz_1e21_V_per_m2": 26.8, "asymmetry": 0.61}}}, "structure": {"cell": {"a": 11.416, "b": 5.625, "c": 7.057, "beta": 123.09}, "sites": [["Co", "8f", 0.0679, 0.2378, 0.4893], ["Sn", "4e", 0, 0.614, 0.25], ["Sn", "8f", 0.1842, 0.095, 0.2754]], "relaxed_in": "r²SCAN", "starting_structure": "a calculated one from the Alexandria database"}, "ground_state": {"method": "r²SCAN", "program": "dft", "energy_above_hull_meV_per_atom": 138, "magnetic_order": "antiferromagnetic"}, "notes_on_the_results": {"notes": ["By Löwdin's projections, Co's d orbitals hold 8.05 electrons, and dxy + dx²−y² − (dxz + dyz)/2 − dz² is 0.00, with z along the axis of Vzz. These counts move charge from anions to cations, so they compare only between sites with like neighbours, and to about 0.03 electron. A positive imbalance makes Vzz more positive, but uneven p orbitals, which aren't counted, often outweigh it.", "At Sn1 and Sn2, a coarser mesh of k-points may change the gradient by up to a quarter, or by 0.04 × 10²¹ V/m² where it is small.", "Where the asymmetry is near 1, Vzz's sign and axis say little."]}, "run_times": {"this_property": ["r²SCAN single point with electric field gradients, 2 runs (20 atoms, spin-polarised): 2.0 min (240 k-points) and 4.2 min (490 k-points) on 16 vCPUs (AMD EPYC).", "r²SCAN single point (20 atoms, 240 k-points, spin-polarised): 2.4 min on 16 vCPUs (AMD EPYC).", "Together these used 2.3 vCPU-hours."]}}